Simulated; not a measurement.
{"formula": "Ba3Sr4Sn4", "space_group": "Immm", "property": "band gap", "method": {"name": "HSE06, without phonons or spin–orbit coupling, but for the values that name the coupling", "program": "dft", "known_error": "In our tests on 27 semiconductors to which it gave under 1 eV, HSE06 missed the measured gap by 0.2 eV on average."}, "notes": ["The change that spin–orbit coupling makes to the gap is from HSE06 made self-consistent with it.", "Coordinates of k are in the reciprocal axes of the conventional cell."], "values": {"band_gap_eV": 0.38, "gap_type": "indirect", "valence_top_at": "Γ", "conduction_bottom_at": "zone-boundary point k = (0, 0, 1)", "least_direct_gap_eV": 0.54, "least_direct_gap_at": "zone-boundary point k = (0, 0.5, 0.5)", "band_gap_with_spin_orbit_eV": 0.37, "least_direct_gap_with_spin_orbit_eV": 0.48}, "structure": {"cell": {"a": 5.522, "b": 8.72, "c": 18.664}, "sites": [["Ba", "2a", 0, 0, 0], ["Ba", "4j", 0.5, 0, 0.3961], ["Sr", "8l", 0, 0.2856, 0.3262], ["Sn", "4h", 0, 0.1749, 0.5], ["Sn", "4i", 0, 0, 0.2065]], "relaxed_in": "r²SCAN", "starting_structure": "a calculated one from the Alexandria database"}, "ground_state": {"method": "r²SCAN", "program": "dft", "energy_above_hull_meV_per_atom": 47, "band_gap_eV": 0.23, "band_gap_with_spin_orbit_eV": 0.22, "magnetic_order": "none"}, "run_times": {"this_property": ["HSE06 single point with band energies, 3 runs (11 atoms): from 12 s (9 k-points, bands at 2 k-points) to 38 s (45 k-points, bands at 6 k-points) on 16 vCPUs (AMD EPYC), summing to 79 s.", "HSE06+SOC single point with band energies (11 atoms, 9 k-points, bands at 2 k-points): 82 s on 16 vCPUs (AMD EPYC).", "Together these used 43 vCPU-minutes."]}}